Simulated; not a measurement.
{"formula": "Li2YPuO6", "space_group": "R-3", "property": "effective masses", "method": {"name": "r²SCAN without spin–orbit coupling or phonons, as the bare bands' conductivity masses, averaged over each edge's carriers at 300 K", "program": "The DFT code and BoltzTraP2 26.3.1"}, "notes": ["A carrier's mass is the harmonic mean over directions.", "The distance to the next band is the least at one k-point, among the states within 0.1 eV of the edge.", "The moments are held in their order, which a real crystal may have lost at 300 K. Another order, even of nearly the same energy, can halve or double a heavy mass.", "In reality an actinide's 5f bands are much changed by spin–orbit coupling and by correlation, which are left out, so the figures for any edge that is made of them are only a rough guide.", "The remaining notes are on the crystal's structure and ground state.", "A partly filled 5f shell has several states in r²SCAN, and a calculation can end in one that is up to 0.1 eV per atom above the lowest, with another gap and another ranking of the magnetic orders.", "r²SCAN puts the filled 5f levels of plutonium too high and the empty ones too low, so the real gap may be much wider than r²SCAN's, as it was by 1.5 to 2 eV in our tests of three dioxides.", "With spin–orbit coupling a gap in r²SCAN is usually too narrow, so it needn't be nearer the real one than the gap without.", "r²SCAN can choose the wrong magnetic order, or give one to a crystal that really has none."], "caution": "Some of these results are doubtful; see the notes after them.", "structure": {"cell": {"a": 5.279, "c": 15.405}, "sites": [["Li", "6c", 0, 0, 0.2018], ["Y", "3a", 0, 0, 0], ["Pu", "3b", 0, 0, 0.5], ["O", "18f", 0.0094, 0.3627, 0.2388]], "relaxed_in": "r²SCAN", "starting_structure": "a calculated one from the Alexandria database"}, "values": {"electron_mass_mₑ": 13, "electron_masses_by_direction_mₑ": {"in the ab plane": 11, "along c": 25}, "electron_density_of_states_mass_mₑ": 15, "effective_density_of_conduction_states_at_300_K_per_cm3": 1.5e+21, "distance_to_the_next_conduction_band_of_its_spin_eV": 0.0, "hole_mass_mₑ": 5.7, "hole_masses_by_direction_mₑ": {"in the ab plane": 5.8, "along c": 5.5}, "hole_density_of_states_mass_mₑ": 15, "effective_density_of_valence_states_at_300_K_per_cm3": 1.5e+21, "distance_to_the_next_valence_band_of_its_spin_eV": 0.01}, "ground_state": {"method": "r²SCAN", "program": "dft", "energy_above_hull_meV_per_atom": 53, "magnetic_order": "antiferromagnetic"}, "notes_on_the_results": {"notes": ["The magnetic cell is twice as large as the crystal's primitive cell. That folds the bands, so the next band can be the same one, brought from another wavevector.", "The remaining notes are on the crystal's structure and ground state.", "The ground state's moments on plutonium are the spins alone, without the orbital moments that spin–orbit coupling brings. The real moments on plutonium, and their order, may be quite different, or they may vanish."], "on_the_method": {"known_error": "We have no test on magnets or on bands as narrow as its electrons' and holes', whose masses depend strongly on the functional, and whose real carriers often hop as small polarons."}}, "run_times": {"this_property": ["r²SCAN single point with band energies, 6 runs (20 atoms, 196 k-points, spin-polarised): from 28 s (bands at 46 k-points) to 74 s (bands at 320 k-points) on 16 vCPUs (Intel Xeon), summing to 5.0 min.", "BoltzTraP2, band interpolation and Boltzmann transport (20 atoms, 28 bands, 372 irreducible k-points): 14 s on 4 vCPUs (AMD EPYC).", "Together these used 81 vCPU-minutes."]}}